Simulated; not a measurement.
{"formula": "Li2SrPaBr8", "space_group": "P-1", "property": "magnetic ground state among collinear orders", "method": {"name": "r²SCAN+rVV10", "program": "dft", "known_error": "On compounds of Ce, Yb and the actinides in our tests, it told rightly whether a magnet has a net moment or is an antiferromagnet in 29 of 41, and gave moments to 30 of 43 that have no magnetic order. Its competing phases and elements may have used any of our builds. Put on one zero, their energies agreed within 0.13 meV per atom in nine of ten, but about one magnetic run in fifty ended in another state."}, "notes": ["The moments are spins alone, and a site's is that within a sphere whose radius is about 0.4 of its atom's shortest bond.", "The values with spin–orbit coupling rest on a further run, with no atom moved and the spins started along c. All the others leave it out.", "Few compounds of Pa have been made, so a missing competing phase is likelier than usual.", "A partly filled 5f shell has several states in r²SCAN, and a calculation can end in one that is up to 0.1 eV per atom above the lowest, with another gap and another ranking of the magnetic orders.", "The moments on protactinium are the spins alone, without the orbital moment, which opposes the spin and is usually as large or larger. The real moments on protactinium, and their order, may be quite different, or they may vanish.", "r²SCAN puts the filled 5f levels of protactinium too high and the empty ones too low, so the real gap may be much wider than r²SCAN's, as it was by 1.5 to 2 eV in our tests of three dioxides.", "With spin–orbit coupling a gap in r²SCAN+rVV10 is usually too narrow, so it needn't be nearer the real one than the gap without."], "caution": "Some of these results are doubtful; see the notes after them.", "structure": {"cell": {"a": 6.769, "b": 6.954, "c": 8.868, "alpha": 71.54, "beta": 89.98, "gamma": 78.97}, "sites": [["Li", "2i", 0.4634, 0.3533, 0.1747], ["Sr", "1a", 0, 0, 0], ["Pa", "1b", 0, 0, 0.5], ["Br", "2i", 0.1237, 0.236, 0.6714], ["Br", "2i", 0.0997, 0.267, 0.2026], ["Br", "2i", 0.3812, 0.7511, 0.5446], ["Br", "2i", 0.4142, 0.737, 0.0637]], "relaxed_in": "r²SCAN+rVV10", "starting_structure": "a calculated one from the Alexandria database"}, "values": {"magnetic_order": "ferromagnetic", "kind_of_order_is_decided_in_this_method": false, "net_moment_μB_per_formula_unit": 1.0, "magnetisation_T": 0.03, "site_moments_μB": {"Pa": 0.97}, "with_spin_orbit": {"sizes_of_spin_moments_μB": {"Pa": 0.89}, "net_spin_moment_μB_per_formula_unit": 0.94}, "without_it_on_the_same_k_points": {"sizes_of_spin_moments_μB": {"Pa": 0.97}, "net_spin_moment_μB_per_formula_unit": 1.0}, "list_of_orders": [{"order": "spins opposed in none of the Pa–Pa pairs at 6.77 Å, none at 6.95 Å and all at 8.87 Å", "energy_meV_per_magnetic_atom": 0.0}, {"order": "parallel spins", "energy_meV_per_magnetic_atom": 0}, {"order": "spins opposed in none of the Pa–Pa pairs at 6.77 Å, all at 6.95 Å and none at 8.87 Å", "energy_meV_per_magnetic_atom": 0.0}, {"order": "spins opposed in none of the Pa–Pa pairs at 6.77 Å, all at 6.95 Å and all at 8.87 Å", "energy_meV_per_magnetic_atom": 0.0}, {"order": "spins opposed in all of the Pa–Pa pairs at 6.77 Å, none at 6.95 Å and all at 8.87 Å", "energy_meV_per_magnetic_atom": 0.1}]}, "ground_state": {"method": "r²SCAN+rVV10", "program": "dft", "energy_above_hull_meV_per_atom": 52}, "notes_on_the_results": {"notes": ["By their coarse meshes of k-points, the list's energies can be several meV off.", "The lowest orders that were compared lie within 1 meV per magnetic atom of each other, so in this method the crystal would order only below about 10 K, if at all, unless other pairs of spins couple more strongly.", "The magnetic order is undecided, since the lowest states are too close to rank with confidence. One of them has opposed spins and no net moment, and the values are for another.", "This is the lowest state found from nine collinear starts. The list's distances and energies, per Pa, are from rougher runs with fewer k-points, on the structure relaxed from parallel spins. With the full k-points, and relaxed only where that promised a gain, the best other state lies within 0.1 meV per Pa of it. In the rougher runs, an opposed order at +0.1 meV per Pa has a gap in r²SCAN+rVV10 that is 0.06 eV wider than parallel spins'. The list leaves out further states, from +0.1 up."]}}